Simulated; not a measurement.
{"formula": "Hf2C", "space_group": "Fd-3m", "property": "phonon-limited electrical resistivity", "method": {"name": "Harmonic phonons and their coupling to the electrons by linear response in PBEsol, with spin–orbit coupling, and then the Boltzmann equation, whose result our own script scales to the converged plasma energy", "program": "dft", "known_error": "In our tests on 16 heavy metals it gave 0.6 to 1.3 times the measured resistivities, and typically 0.85 times."}, "notes": ["The mesh of phonons stands for a supercell 13 Å wide. The electrons' smearing of 0.4 eV, with which the phonons were calculated, can hide a weak charge-density wave. For the sums over the Fermi surface, the phonons and their coupling were interpolated onto a much denser mesh.", "The wire is a square one along an edge of the cubic cell, whose walls scatter every electron diffusely. Wires in other directions may differ: in our two tests on cubic metals, they gave up to 7% more in NiAl, and about twice as much in ReO₃.", "In our tests on 19 superconductors, which were without spin–orbit coupling, λ in PBEsol missed the value inferred from experiment by a factor of 1.4 on average.", "It's in PBEsol since we don't run r²SCAN's linear response with spin–orbit coupling."], "caution": "Some of these results are doubtful; see the notes after them.", "values": {"resistivity_300K_microohm_cm": 24, "resistivity_rise_300K_percent_per_K": 0.4, "resistivity_77K_microohm_cm": 3.4, "resistivity_of_8nm_wire_along_best_of_three_axes_300K_microohm_cm": 47, "current_weighted_mean_free_path_300K_nm": 12, "drude_lifetime_300K_fs": 25, "electronic_thermal_conductivity_by_wiedemann_franz_300K_W_per_m_K": 31, "plasma_energy_eV": 2.9, "root_mean_square_fermi_speed_1e6_m_per_s": 0.41, "states_of_both_spins_at_fermi_level_per_eV_per_atom": 0.32, "electron_phonon_coupling_lambda": 0.16, "transport_electron_phonon_coupling": 0.19, "phonon_energy_below_which_half_of_the_transport_coupling_lies_meV": 18, "phonon_energy_below_which_half_of_the_resistivity_at_77K_lies_meV": 16}, "structure": {"origin_choice": 2, "cell": {"a": 9.244}, "sites": [["Hf", "32e", 0.2445, 0.2445, 0.2445], ["C", "16c", 0, 0, 0]], "relaxed_in": "r²SCAN", "starting_structure": "a calculated one from the Alexandria database"}, "ground_state": {"method": "r²SCAN", "program": "dft", "energy_above_hull_meV_per_atom": 8, "magnetic_order": "none"}, "notes_on_the_results": {"notes": ["The values aren't for the structure given, but for the one to which it relaxes again in PBEsol without spin–orbit coupling, where its volume is 2.2% smaller.", "In μΩ cm, the resistivity is 1207 times the transport coupling, λ_tr, over the square of the plasma energy in eV, times 0.88 for how fully 300 K excites the phonons, and times 0.99 for the rest: the current favours the states that scatter least, and the bands change within kT of the Fermi level. The rise with temperature and the value at 77 K are by Ziman's formula, which at 77 K lay 10 to 80% above the full Boltzmann equation in our tests.", "The mean free path isn't scaled to the converged plasma energy, and its convergence with the mesh for the Fermi surface wasn't checked. With an eighth of the points on the mesh for the Fermi surface, the resistivity comes out 2% lower, and the wire's differs by 1%. The full mesh's density of states is within 3% of the converged one. The phonons' own mesh wasn't refined."]}, "run_times": {"this_property": ["PBEsol single point, 2 runs (12 atoms): 7 s (4×4×4 k-mesh) and 15 s (8×8×8 k-mesh) on 4 vCPUs (Intel Xeon).", "PBEsol relaxation (12 atoms, 6×6×6 k-mesh, 5 steps): 16 s on 4 vCPUs (Intel Xeon).", "PBEsol+SOC DFPT electron–phonon coupling with its ground state, Boltzmann resistivity and Eliashberg equations (12 atoms, 6×6×6 k-mesh, 2×2×2 q-mesh, 14×14×14 fine k- and q-mesh): 66 min on 60 vCPUs (Intel Xeon).", "Together these used 66 vCPU-hours."]}}